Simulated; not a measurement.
{"formula": "HoAu4", "space_group": "I4/m", "property": "optical response and colour of a metal", "method": {"name": "r²SCAN", "program": "our DFT code", "known_error": "In our tests on 21 metals, its reflectance near 633 nm missed the measured one by 4 percentage points in the median, but by 19 to 28 in copper, TiN and AuAl₂, and in an earlier test by 38 in VN."}, "notes": ["The spectrum is that of independent particles, without local fields or spin–orbit coupling. The free electrons' damping isn't calculated, but taken as 0.1 eV. The transitions between bands are smeared by 0.1 eV, and their lifetimes, which would smooth peaks and dips, are left out.", "A reflectance is a flat surface's at normal incidence, and the colour is that of its mirror reflection in daylight. They and ε are means over polarisations. The film is free-standing and has that mean ε, and the sunlight is AM1.5G. The sphere is far smaller than the wavelength, and a value for a range is a mean over photon energy.", "r²SCAN puts the filled d bands of Au too high, so any transitions from them begin too low, in a true metal by some tenths of an eV. The 4f electrons of Ho are held in the core, so every transition from or to them is missing.", "The lowest plasmon is taken as the first energy at which ε₁ rises through zero with an ε₂ under 2, or under 5 if that zero is sharp. The strongest peak of energy loss can lie far higher. Over 8 eV ε₁ often grazes zero, so the plasmon can be many eV wide, and another zero could have counted. Its energy hasn't been tested against measurement.", "The remaining notes are on the crystal's structure and ground state.", "Ho is calculated as trivalent, with its 4f electrons held in the core, so their moment and levels are left out. Its PAW file is pslibrary's, regenerated with an added f projector that was set by agreement with VASP.", "The ground state's values with spin–orbit coupling are our DFT code's without it, plus the changes that VASP finds in r²SCAN, since our DFT code can't add it with our PAW files that hold 4f electrons in the core."], "values": {"unscreened_plasma_energy_of_free_electrons_eV": 5.05, "polarisation_of_plasmon_and_onset": "none, as they are those of the mean ε", "lowest_plasmon_eV": 11.58, "interband_onset_eV": null, "reflectance_percent": {"450 nm": 55, "550 nm": 58, "633 nm": 60, "650 nm": 61}, "permittivity_at_633_nm": {"ε1": -6.2, "ε2": 20}, "interband_ε2": {"0.5 eV": 12, "0.75 eV": 18, "1 eV": 27, "1.25 eV": 36, "1.5 eV": 30, "2 eV": 19, "3 eV": 10, "5 eV": 7.8}, "plasmonic_quality_−ε1/ε2_at_633_nm": 0.3, "colour_CIELAB": {"L*": 81, "a*": -2, "b*": 3, "C*": 4}, "sunlight_absorbed_by_an_opaque_piece_percent": 40, "daylight_through_a_10_nm_film_percent": 23, "width_of_hyperbolic_range_eV": 0.0, "absorption_of_a_small_sphere_in_water_um2_per_um3": {"400 to 700 nm": 18, "700 to 1350 nm": 4.4}, "mean_interband_ε2_from_800_to_2500_nm": 26}, "structure": {"cell": {"a": 6.724, "c": 4.175}, "sites": [["Ho", "2a", 0, 0, 0], ["Au", "8h", 0.199, 0.4005, 0]], "relaxed_in": "r²SCAN", "starting_structure": "a measured one from the Crystallography Open Database"}, "ground_state": {"method": "r²SCAN", "program": "our DFT code", "energy_above_hull_meV_per_atom": 0, "magnetic_order_without_4f_moments": "none"}, "notes_on_the_results": {"notes": ["The free electrons' plasma energy is 5.05 eV (5.0 across c and 5.1 along c). The mean ε₁ first rises through zero at 0.84 eV, but with an ε₂ of 25 that is too damped to count as a plasmon. The lowest zero that is sharp, or has little loss, is the plasmon at 11.58 eV.", "Up to 8 eV, the mean ε₂ of the transitions between bands has a local peak of 37 at 1.2 eV. It is already over 1 at 0.3 eV, the lowest energy that is looked at, so no onset is given. A clear window, in which it stays under 1 just above the plasmon, is looked for only where the plasmon lies under 5 eV.", "At 633 nm, by axis, ε is −0.79 + 19i across c and −17 + 24i along c. Depending on the polarisation, it reflects 53% across c and 72% along c, a contrast of 18 points by the unrounded values.", "The absorption of a small sphere of it in water has no strong, clear peak between 0.5 and 5 eV, but rises to 59 μm² per μm³ by 5 eV. The sphere's plasmon needs ε₁ near −3.5 and a small ε₂.", "From 5.32 eV to 6.37 eV, ε₁ is negative for one polarisation and positive for another, and that is the widest of several such stretches. But to count as hyperbolic it has to be larger in size than ε₂ in both, and no such range is 0.05 eV wide. Within that stretch it comes nearest at 6.31 eV, where ε is −0.55 + 6.6i across c and 0.89 + 9.1i along c."]}, "run_times": {"this_property": ["Our DFT code, r²SCAN single point with independent-particle optics (5 atoms, 768 k-points, 34 empty bands): 7.8 min on 4 vCPUs (AMD EPYC)."]}}